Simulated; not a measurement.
{"formula": "VPd9Au2", "space_group": "P4/mmm", "property": "relaxed structure and formation energy", "method": {"name": "r²SCAN", "program": "dft", "known_error": "On magnetic metals in our tests, it missed measured formation enthalpies by 0.08 eV per atom and volumes by 2% on average. Its competing phases and elements may have used any of our builds. Put on one zero, their energies agreed within 0.13 meV per atom in nine of ten, but about one magnetic run in fifty ended in another state."}, "notes": ["A learned potential took the relaxation's first steps, and DFT finished it. No distortion of lower symmetry was looked for, except any that an order of spins or orbitals brings, so the crystal may be unstable against one.", "The values with spin–orbit coupling rest on a further run, with no atom moved and the spins started along c. All the others leave it out.", "The hull is built from a list of measured and predicted phases of these elements, in the same method. Most of those were relaxed by a learned potential and then loosely by DFT, which in a few left the potential's cell as it was.", "In our tests the cohesive energies of 22 transition metals missed by 0.4 eV per atom on average, and a compound carries its elements' errors in proportion.", "The states at the Fermi level are averaged over about 0.1 eV.", "A label such as Pd1 counts that element's sites, in the structure's order.", "The formation energy is relative to bcc V, fcc Pd (ferromagnetic in r²SCAN, unlike the real metal; the moments lower that metal by about 10 meV per Pd atom) and fcc Au.", "Our list of phases has no other structure of this formula, so none was compared.", "r²SCAN can give a metal moments that are too large, or that the real one lacks, and can choose the wrong order."], "structure": {"cell": {"a": 3.926, "c": 11.829}, "sites": [["V", "1a", 0, 0, 0], ["Pd", "1c", 0.5, 0.5, 0], ["Pd", "2e", 0, 0.5, 0.5], ["Pd", "2h", 0.5, 0.5, 0.3273], ["Pd", "4i", 0, 0.5, 0.1568], ["Au", "2g", 0, 0, 0.3309]], "relaxed_in": "r²SCAN", "before_relaxation": {"source": "a calculated one from the Alexandria database", "space_group": "P4/mmm", "cell": {"a": 3.96, "c": 11.911}, "sites": [["V", "1a", 0, 0, 0], ["Pd", "1c", 0.5, 0.5, 0], ["Pd", "2e", 0, 0.5, 0.5], ["Pd", "2h", 0.5, 0.5, 0.3266], ["Pd", "4i", 0, 0.5, 0.1545], ["Au", "2g", 0, 0, 0.3298]]}}, "values": {"formation_energy_eV_per_atom": -0.149, "energy_above_hull_meV_per_atom": 14, "cohesive_energy_eV_per_atom": 4.18, "band_gap_eV": 0.0, "states_at_fermi_level_per_eV_per_atom": 1.04, "unenhanced_sommerfeld_coefficient_mJ_per_K2_per_mol_of_atoms": 2.46, "density_g_per_cm3": 12.77, "volume_Å3_per_atom": 15.2, "magnetic_order": "antiferromagnetic", "kind_of_order_is_decided_in_this_method": true, "net_moment_μB_per_formula_unit": 0.0, "formation_energy_with_spin_orbit_eV_per_atom": -0.153, "band_gap_with_spin_orbit_eV": 0.0, "states_at_fermi_level_with_spin_orbit_per_eV_per_atom": 1.03, "dimensions_of_bonding": 3, "is_polar": false, "nearest_neighbours_Å": {"Pd–Pd": 2.7, "V–Pd": 2.7, "Pd–Au": 2.78}, "neighbours": {"V": "12 Pd (8 at 2.70 and 4 at 2.78 Å) [cuboctahedron]", "Pd1": "8 Pd at 2.70 Å and 4 V at 2.78 Å [cuboctahedron]", "Pd2": "8 Pd (4 at 2.78 and 4 at 2.83 Å) and 4 Au at 2.80 Å [cuboctahedron]", "Pd3": "4 Au at 2.78 Å and 8 Pd (4 at 2.81 and 4 at 2.83 Å) [cuboctahedron]", "Pd4": "2 V at 2.70 Å, 8 Pd (2 at 2.70, 4 at 2.78 and 2 at 2.81 Å) and 2 Au at 2.85 Å [cuboctahedron]", "Au": "12 Pd (4 at 2.78, 4 at 2.80 and 4 at 2.85 Å) [cuboctahedron]"}, "shortest_distances_of_other_pairs_Å": {"V–Au": 3.91, "V–V": 3.93, "Au–Au": 3.93}, "lowest_mixture_of_other_formulas": [{"formula": "VPd8", "space_group": "I4/mmm", "share_of_atoms": 0.5, "formation_energy_eV_per_atom": -0.173, "structure_is_by_analogy": true}, {"formula": "PdAu", "space_group": "I4_1/amd", "share_of_atoms": 0.278, "formation_energy_eV_per_atom": -0.111, "structure_is_from": "our own calculations"}, {"formula": "VPd6Au", "space_group": "P4/mmm", "share_of_atoms": 0.222, "formation_energy_eV_per_atom": -0.204, "structure_is_from": "Alexandria"}], "energy_above_that_mixture_meV_per_atom": 14}, "run_times": {"relaxation_and_ground_state": ["The learned potential PET-OMat, first guess at the structure, which DFT may not use (12 atoms): 7 s on 4 vCPUs (Intel Xeon).", "r²SCAN single point, 3 runs (12 atoms): from 15 s (50 k-points, spin-polarised) to 35 s (256 k-points, spin-polarised, light settings) on 4 vCPUs (Intel Xeon), summing to 65 s.", "r²SCAN single point, 8 runs (spin-polarised): from 13 s (12 atoms, 486 k-points) to 37 s (12 atoms, 588 k-points) on 16 vCPUs, summing to 3.4 min.", "r²SCAN relaxation (12 atoms, 196 k-points, spin-polarised, 5 steps): 13 s on 16 vCPUs (AMD EPYC).", "r²SCAN single point with band energies (24 atoms, 294 k-points, bands at 72 k-points, spin-polarised): 1.9 min on 16 vCPUs (Intel Xeon).", "r²SCAN single point with density of states (24 atoms, 64 k-points, 512-point k-mesh for the density of states, spin-polarised): 38 s on 16 vCPUs (AMD EPYC).", "r²SCAN+SOC single point with density of states (24 atoms, 64 k-points, 512-point k-mesh for the density of states): 3.8 min on 16 vCPUs (Intel Xeon).", "Together these used 2.7 vCPU-hours."]}}